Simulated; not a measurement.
{"formula": "ZrTiZn4", "space_group": "Pmmm", "property": "orbital make-up of the electronic states", "method": {"name": "r²SCAN, with Löwdin's projections of the states", "program": "our DFT code", "known_error": "In our tests on 61 crystals, our DFT code and VASP agreed within 0.05 eV on a centre and 1 point on a share nine times in ten, but another choice of orbitals often changes a share by 10 to 60% of itself, and typically moves a centre by 0.1 eV, or by 0.3 for an early metal's d and 0.7 for a metal's p."}, "notes": ["Our DFT code projects the states on free atoms' orbitals, made orthogonal by Löwdin's method, and our own script averages over energy, so counts and shares are approximate.", "A shell's centre is the mean energy of the middle 80% of its filled states, over all its element's atoms, and its marks are the means around their 10% and 90% points. Its count includes its share of the bonds, so a formally empty shell has one too.", "In our tests against measurement (in arXiv:1505.05245 and arXiv:2007.11150), r²SCAN put the d states of Zn and Cd 1.6 to 3.2 eV too high.", "Energies are from the Fermi level, and states are counted down to −17 eV. A shell may have gaps between its marks, so its centre is a mean and needn't be a level. Weight in a distant band can pull a mark far out, and the centre too.", "Densities of states are of both spins, and are converged to about 5%, except beside narrow peaks and in dips. Those at the Fermi level are averaged over about 0.1 eV, so beside a steep edge they take in its tail.", "The rest of the states lies in shells that aren't named, such as most elements' outer s, or in no orbital, as between the atoms. Most metals' empty p shells aren't projected on, so their neighbours' counts and shares take in part of that weight.", "The remaining notes are on the crystal's structure and ground state.", "r²SCAN can give a metal moments that are too large, or that the real one lacks, and can choose the wrong order."], "structure": {"cell": {"a": 3.024, "b": 4.275, "c": 7.43}, "sites": [["Zr", "1a", 0, 0, 0], ["Ti", "1g", 0, 0.5, 0.5], ["Zn", "2s", 0.5, 0, 0.3389], ["Zn", "2t", 0.5, 0.5, 0.1735]], "relaxed_in": "r²SCAN", "starting_structure": "a calculated one from the Alexandria database"}, "values": {"filled_shells": {"Zr 4d": {"electrons_per_atom": 3.7, "centre_eV": -1.84, "lower_mark_eV": -5.6, "upper_mark_eV": -0.2}, "Ti 3d": {"electrons_per_atom": 3.2, "centre_eV": -1.35, "lower_mark_eV": -4.6, "upper_mark_eV": -0.2}, "Zn 3d": {"electrons_per_atom": 9.9, "centre_eV": -7.31, "lower_mark_eV": -7.8, "upper_mark_eV": -6.8}}, "states_at_the_fermi_level_per_eV_per_atom": 0.64, "mean_states_per_eV_per_atom_in_ranges_from_the_fermi_level": {"−1.5 to 0 eV": 0.7, "−0.3 to 0 eV": 0.69, "0 to 0.3 eV": 0.55, "0 to 1.5 eV": 0.59}, "shares_at_the_fermi_level_percent": {"Ti 3d": 38, "Zr 4d": 37, "Zn 3d": 2, "the rest": 22}, "states_at_the_fermi_level_per_eV_per_atom_of_its_element": {"Zr 4d": 1.42, "Ti 3d": 1.46, "Zn 3d": 0.02}}, "ground_state": {"method": "r²SCAN", "program": "our DFT code", "energy_above_hull_meV_per_atom": 66, "magnetic_order": "antiferromagnetic"}, "notes_on_the_results": {"notes": ["Within 1.5 eV of the Fermi level the density of states, per eV and atom and averaged over about 0.1 eV, is highest (1.06) at the upper end of that range. Within 1.5 eV of the Fermi level it is lowest (0.37) at +0.75 eV.", "The remaining notes are on the crystal's structure and ground state.", "The crystal lies 66 meV per atom above another structure of this formula, one from Alexandria in space group F-43m."]}, "run_times": {"this_property": ["Our DFT code, r²SCAN single point with density of states (12 atoms, 300 k-points, 1,782-point k-mesh for the density of states, spin-polarised): 44 s on 16 vCPUs (Intel Xeon)."]}}